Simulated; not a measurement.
{"formula": "Rh2AuIn", "space_group": "Fm-3m", "property": "magnetic ground state among collinear orders", "method": {"name": "r²SCAN", "program": "dft", "known_error": "On metals with no moment on V to Ni or in an f shell in our tests, it told rightly whether a magnet has a net moment or is an antiferromagnet in 4 of 7, gave moments to 7 of 18 that have no magnetic order, and made weak magnets' moments several times too large. Its competing phases and elements may have used any of our builds. Put on one zero, their energies agreed within 0.13 meV per atom in nine of ten, but about one magnetic run in fifty ended in another state."}, "notes": ["The moments are spins alone, and a site's is that within a sphere whose radius is about 0.4 of its atom's shortest bond.", "The values with spin–orbit coupling rest on a further run, with no atom moved and the spins started along c. All the others leave it out.", "The magnetic orders were compared without spin–orbit coupling, which is strong on Rh, and can change which is lowest."], "caution": "Some of these results are doubtful; see the notes after them.", "structure": {"cell": {"a": 6.363}, "sites": [["Rh", "8c", 0.25, 0.25, 0.25], ["Au", "4a", 0, 0, 0], ["In", "4b", 0.5, 0.5, 0.5]], "relaxed_in": "r²SCAN", "starting_structure": "a calculated one from the Alexandria database"}, "values": {"magnetic_order": "ferromagnetic", "kind_of_order_is_decided_in_this_method": true, "net_moment_μB_per_formula_unit": 0.69, "magnetisation_T": 0.12, "site_moments_μB": {"Rh": 0.35, "Au": 0.04}, "spin_polarisation_at_fermi_level_percent": -72, "with_spin_orbit": {"sizes_of_spin_moments_μB": {"Rh": 0.34}, "net_spin_moment_μB_per_formula_unit": 0.66}, "without_it_on_the_same_k_points": {"sizes_of_spin_moments_μB": {"Rh": 0.35}, "net_spin_moment_μB_per_formula_unit": 0.68}, "list_of_orders": [{"order": "parallel spins", "energy_meV_per_magnetic_atom": 0}, {"order": "no moments", "energy_meV_per_magnetic_atom": 6.0}]}, "ground_state": {"method": "r²SCAN", "program": "dft", "energy_above_hull_meV_per_atom": 101}, "notes_on_the_results": {"notes": ["By their coarse meshes of k-points, the list's energies can be several meV off.", "The polarisation is averaged over about 0.1 eV, and is negative since it favours the minority spin.", "DFT often gives a metal weak moments that the real one lacks, so this one's may not be real.", "This is the lowest state found from seven collinear starts. The list's distances and energies, per Rh, are from rougher runs with fewer k-points, on the structure relaxed from parallel spins. With the two compared states relaxed and with the full k-points, the best other state lies 7.7 meV per Rh higher."]}}